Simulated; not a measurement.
{"formula": "In5Ga2Sn4", "space_group": "C2/m", "property": "orbital make-up of the electronic states", "method": {"name": "r²SCAN, with Löwdin's projections of the states", "program": "our DFT code", "known_error": "In our tests on 61 crystals, our DFT code and VASP agreed within 0.05 eV on a centre and 1 point on a share nine times in ten, but another choice of orbitals often changes a share by 10 to 60% of itself, and typically moves a centre by 0.1 eV, or by 0.3 for an early metal's d and 0.7 for a metal's p."}, "notes": ["Our DFT code projects the states on free atoms' orbitals, made orthogonal by Löwdin's method, and our own script averages over energy, so counts and shares are approximate.", "A shell's centre is the mean energy of the middle 80% of its filled states, over all its element's atoms, and its marks are the means around their 10% and 90% points. Its count includes its share of the bonds, so a formally empty shell has one too.", "Energies are from the Fermi level, and states are counted down to −17 eV. A shell may have gaps between its marks, so its centre is a mean and needn't be a level. Weight in a distant band can pull a mark far out, and the centre too.", "Densities of states are of both spins, and are converged to about 5%, except beside narrow peaks and in dips. Those at the Fermi level are averaged over about 0.1 eV, so beside a steep edge they take in its tail.", "The rest of the states lies in shells that aren't named, such as most elements' outer s, or in no orbital, as between the atoms.", "These states are calculated without spin–orbit coupling, which would split In 5p and Sn 5p.", "The remaining notes are on the crystal's structure and ground state.", "r²SCAN puts grey tin, the reference for Sn, about 0.1 eV per atom too far below white tin, the metal (against the real difference in Mehl et al., arXiv:2010.07168). So a metal's formation energy can be about 0.1 eV too high for each Sn atom, as our fit to measured intermetallics also finds, with a wide scatter. That changes its energy above the hull only where elemental Sn is a competing phase."], "values": {"filled_shells": {"In 5s": {"electrons_per_atom": 1.3, "centre_eV": -4.74, "lower_mark_eV": -8.4, "upper_mark_eV": -1.2}, "In 5p": {"electrons_per_atom": 1.7, "centre_eV": -3.56, "lower_mark_eV": -8.3, "upper_mark_eV": -0.5}, "Ga 4s": {"electrons_per_atom": 1.3, "centre_eV": -5.52, "lower_mark_eV": -9.7, "upper_mark_eV": -1.4}, "Ga 4p": {"electrons_per_atom": 1.9, "centre_eV": -3.94, "lower_mark_eV": -9.1, "upper_mark_eV": -0.6}, "Sn 5s": {"electrons_per_atom": 1.5, "centre_eV": -6.65, "lower_mark_eV": -10.0, "upper_mark_eV": -2.0}, "Sn 5p": {"electrons_per_atom": 2.3, "centre_eV": -3.18, "lower_mark_eV": -7.9, "upper_mark_eV": -0.6}}, "states_at_the_fermi_level_per_eV_per_atom": 0.42, "mean_states_per_eV_per_atom_in_ranges_from_the_fermi_level": {"−1.5 to 0 eV": 0.46, "−0.3 to 0 eV": 0.46, "0 to 0.3 eV": 0.44, "0 to 1.5 eV": 0.47}, "shares_at_the_fermi_level_percent": {"In 5p": 34, "Sn 5p": 31, "Ga 4p": 11, "In 5s": 10, "Sn 5s": 6, "Ga 4s": 4, "the rest": 2}, "states_at_the_fermi_level_per_eV_per_atom_of_its_element": {"In 5s": 0.091, "In 5p": 0.32, "Ga 4s": 0.095, "Ga 4p": 0.26, "Sn 5s": 0.074, "Sn 5p": 0.36}}, "structure": {"cell": {"a": 19.847, "b": 3.241, "c": 9.012, "beta": 102.26}, "sites": [["In", "2a", 0, 0, 0], ["In", "4i", 0.3173, 0, 0.0909], ["In", "4i", 0.3734, 0, 0.7979], ["Ga", "4i", 0.0868, 0, 0.456], ["Sn", "4i", 0.2222, 0, 0.6306], ["Sn", "4i", 0.4656, 0, 0.3038]], "relaxed_in": "r²SCAN", "starting_structure": "a calculated one from the Alexandria database"}, "ground_state": {"method": "r²SCAN", "program": "our DFT code", "energy_above_hull_meV_per_atom": 94, "magnetic_order": "none"}, "notes_on_the_results": {"notes": ["Within 1.5 eV of the Fermi level the density of states, per eV and atom and averaged over about 0.1 eV, is highest (0.50) at the upper end of that range. Within 1.5 eV of the Fermi level it is lowest (0.42) at the lower end of that range."]}, "run_times": {"this_property": ["Our DFT code, r²SCAN single point with density of states (11 atoms, 484 k-points, 3,528-point k-mesh for the density of states): 4.7 min on 16 vCPUs (Intel Xeon)."]}}